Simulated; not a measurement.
{"series": "on several surfaces: first HfBr₄ binds at X–H and loses Br as HBr; and in this step the grafted group loses Br as HBr to another X–H", "what_changes": "the surface", "about": "These values are gathered from the members' own records, and the series may have further members that aren't given here. A pair of members is compared in the methods that have both. The methods disagree on it if two put it in opposite orders, each by more than any stated margin, and it's otherwise too close to tell if one is within that margin. Signs are counted likewise. A percentage is null where the mean size is within the margin. Agreement between methods doesn't show that they're right.", "quantities": [{"quantity": "the barrier from the lowest earlier minimum on the surface to the saddle, in eV"}, {"quantity": "the largest rise on the whole way from the reactants to the products, any desorption included, in eV", "methods_and_checks": ["Plane-wave PAW DFT on slabs in the DFT code, with no zero-point terms. A learned potential proposed the structures, r²SCAN+rVV10 converged them, and any other method is a single point on those. This sort of step missed our check against measurements. Against 4 measured apparent activation energies, of silanes with silica's OH and of water with Al–CH₃, with zero-point terms added, r²SCAN+rVV10 was off by 0.27 eV on average (31% of their mean size), and too low in 2. On the same structures the error was 0.26 eV (30%) in HSE06-D3(BJ), 0.28 eV (33%) in rev-vdW-DF2, 0.48 eV (56%) in RPBE. Of 5 differences over 0.3 eV between those cases, r²SCAN+rVV10 had the right sign in 3, and was off by 0.45 eV (55%) on average. One reference was measured in supercritical CO₂, and one is our slope through two measured rates. No barrier of a metal precursor, or on a nitride, was checked. As a rough test of energies, one molecule's ligand exchanges in r²SCAN+rVV10 released this share of a whole cycle's measured heat, which includes the film's condensation: 72% for Al₂O₃. RPBE has no dispersion term, so can put a state that dispersion binds, as it does a large adsorbed molecule, far too high. The methods' agreement is therefore also counted without it."], "members": [{"member": "amorphous SiO₂ with 4.1 OH per nm²", "note": "Its first exchange was kept to paired silanols, and so may be at another site than that exchange's own record has. It lies at whichever site of one amorphous patch its own search chose, so a difference from another member can be that of their sites.", "r²SCAN+rVV10": 0.9, "HSE06-D3(BJ)": 0.88, "rev-vdW-DF2": 0.74, "RPBE": 0.81, "ωB97M-V": 0.84}, {"member": "hydroxylated monoclinic HfO₂(-111), with 2.3 terminal OH and 2.3 bridging OH per nm²", "note": "Its own record lists a doubt. Its largest rise ends at a product far above its lowest.", "r²SCAN+rVV10": 2.54, "HSE06-D3(BJ)": 2.63, "rev-vdW-DF2": 2.21, "RPBE": 1.5, "ωB97M-V": 2.68}], "agreement": {"margin": 0.03, "all methods but RPBE": {"on_each_member's_sign": {"agree": 2, "disagree": 0}, "on_each_pair's_order": {"agree": 1, "disagree": 0}}, "all methods": {"on_each_member's_sign": {"agree": 2, "disagree": 0}, "on_each_pair's_order": {"agree": 1, "disagree": 0}}, "HSE06-D3(BJ) against r²SCAN+rVV10": {"on_each_member's_sign": {"agree": 2, "disagree": 0}, "on_each_pair's_order": {"agree": 1, "disagree": 0}, "mean_difference": 0.035, "mean_absolute_difference_as_percent_of_the_mean_size": 3.2, "mean_absolute_difference_in_changes_between_members_as_percent_of_their_mean_size": 6.7}, "rev-vdW-DF2 against r²SCAN+rVV10": {"on_each_member's_sign": {"agree": 2, "disagree": 0}, "on_each_pair's_order": {"agree": 1, "disagree": 0}, "mean_difference": -0.245, "mean_absolute_difference_as_percent_of_the_mean_size": 14.2, "mean_absolute_difference_in_changes_between_members_as_percent_of_their_mean_size": 10.4}, "ωB97M-V against r²SCAN+rVV10": {"on_each_member's_sign": {"agree": 2, "disagree": 0}, "on_each_pair's_order": {"agree": 1, "disagree": 0}, "mean_difference": 0.04, "mean_absolute_difference_as_percent_of_the_mean_size": 5.8, "mean_absolute_difference_in_changes_between_members_as_percent_of_their_mean_size": 12.2}, "RPBE against r²SCAN+rVV10": {"on_each_member's_sign": {"agree": 2, "disagree": 0}, "on_each_pair's_order": {"agree": 1, "disagree": 0}, "mean_difference": -0.565, "mean_absolute_difference_as_percent_of_the_mean_size": 32.8, "mean_absolute_difference_in_changes_between_members_as_percent_of_their_mean_size": 57.9}}}, {"quantity": "the reaction energy, in eV", "methods_and_checks": ["Plane-wave PAW DFT on slabs in the DFT code, with no zero-point terms. A learned potential proposed the structures, r²SCAN+rVV10 converged them, and any other method is a single point on those. This sort of step missed our check against measurements. Against 4 measured apparent activation energies, of silanes with silica's OH and of water with Al–CH₃, with zero-point terms added, r²SCAN+rVV10 was off by 0.27 eV on average (31% of their mean size), and too low in 2. On the same structures the error was 0.26 eV (30%) in HSE06-D3(BJ), 0.28 eV (33%) in rev-vdW-DF2, 0.48 eV (56%) in RPBE. Of 5 differences over 0.3 eV between those cases, r²SCAN+rVV10 had the right sign in 3, and was off by 0.45 eV (55%) on average. One reference was measured in supercritical CO₂, and one is our slope through two measured rates. No barrier of a metal precursor, or on a nitride, was checked. As a rough test of energies, one molecule's ligand exchanges in r²SCAN+rVV10 released this share of a whole cycle's measured heat, which includes the film's condensation: 72% for Al₂O₃. RPBE has no dispersion term, so can put a state that dispersion binds, as it does a large adsorbed molecule, far too high. The methods' agreement is therefore also counted without it."], "members": [{"member": "amorphous SiO₂ with 4.1 OH per nm²", "note": "Its first exchange was kept to paired silanols, and so may be at another site than that exchange's own record has. It lies at whichever site of one amorphous patch its own search chose, so a difference from another member can be that of their sites.", "r²SCAN+rVV10": 0.82, "HSE06-D3(BJ)": 0.75, "rev-vdW-DF2": 0.6, "RPBE": 0.1, "ωB97M-V": 0.77}, {"member": "hydroxylated monoclinic HfO₂(-111), with 2.3 terminal OH and 2.3 bridging OH per nm²", "note": "Its own record lists a doubt. Its largest rise ends at a product far above its lowest.", "r²SCAN+rVV10": 1.91, "HSE06-D3(BJ)": 1.99, "rev-vdW-DF2": 1.63, "RPBE": 0.94, "ωB97M-V": 2.03}], "agreement": {"margin": 0.03, "all methods but RPBE": {"on_each_member's_sign": {"agree": 2, "disagree": 0}, "on_each_pair's_order": {"agree": 1, "disagree": 0}}, "all methods": {"on_each_member's_sign": {"agree": 2, "disagree": 0}, "on_each_pair's_order": {"agree": 1, "disagree": 0}}, "HSE06-D3(BJ) against r²SCAN+rVV10": {"on_each_member's_sign": {"agree": 2, "disagree": 0}, "on_each_pair's_order": {"agree": 1, "disagree": 0}, "mean_difference": 0.005, "mean_absolute_difference_as_percent_of_the_mean_size": 5.5, "mean_absolute_difference_in_changes_between_members_as_percent_of_their_mean_size": 13.8}, "rev-vdW-DF2 against r²SCAN+rVV10": {"on_each_member's_sign": {"agree": 2, "disagree": 0}, "on_each_pair's_order": {"agree": 1, "disagree": 0}, "mean_difference": -0.25, "mean_absolute_difference_as_percent_of_the_mean_size": 18.3, "mean_absolute_difference_in_changes_between_members_as_percent_of_their_mean_size": 5.5}, "ωB97M-V against r²SCAN+rVV10": {"on_each_member's_sign": {"agree": 2, "disagree": 0}, "on_each_pair's_order": {"agree": 1, "disagree": 0}, "mean_difference": 0.035, "mean_absolute_difference_as_percent_of_the_mean_size": 6.2, "mean_absolute_difference_in_changes_between_members_as_percent_of_their_mean_size": 15.6}, "RPBE against r²SCAN+rVV10": {"on_each_member's_sign": {"agree": 2, "disagree": 0}, "on_each_pair's_order": {"agree": 1, "disagree": 0}, "mean_difference": -0.845, "mean_absolute_difference_as_percent_of_the_mean_size": 61.9, "mean_absolute_difference_in_changes_between_members_as_percent_of_their_mean_size": 22.9}}}]}